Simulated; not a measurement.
{"step": "CHNC* → CH* + CN*", "face": "IrSi(011)", "about": "Part of a network of reactions for the thermal atomic layer deposition of IrSi on itself. The slab was cut from the crystal at rev-vdW-DF2's lattice (a = 5.556, b = 3.295, c = 6.265 Å), and is 7.4 Å thick, with its lowest 50% of atoms held and Si outermost. In rev-vdW-DF2 it had the lowest surface energy, by only 1 to 3%, of 38 endings of 9 low-index faces that aren't polar, each in its smallest cell, at chemical potentials midway between those of the film's equilibria with its two neighbouring solids. In rev-vdW-DF2's tests of this slab with Cl, CO and an adatom, a finer k-mesh than the energies' moved an energy of adsorption by up to 0.03 eV (1.6%), and more held layers by 0.07 eV (4.1%), where the percentages are of those energies' mean size.", "method": "Plane-wave PAW DFT in our DFT code. rev-vdW-DF2 made the structures and vibrations, from starts that learned potentials proposed, and r²SCAN+rVV10, optB88-vdW and RPBE are single points on those structures. optB88-vdW is close kin to rev-vdW-DF2, so their agreement shows little, and RPBE has no dispersion, so it binds large fragments too weakly. A star marks what is adsorbed. Each fragment is alone in its cell on a clean face, where a film that grows is crowded and rough. Energies are electronic, with no zero-point energy unless they say so. The slab is Ir48Si48, with its lowest 48 atoms held, in a cell of 1.57 nm² by 25 Å, with a dipole correction. Its k-mesh is 2×2 shifted for structures and 2×2 shifted for energies, which are extrapolated from a Gaussian smearing of 0.2 eV. Each energy had a search for lower electronic states. rev-vdW-DF2's also tested for a magnet, and the other methods have spin only where it found one. Wavenumbers are with the slab held still, so by the reduced mass the stretch of a bond to one of its atoms is too low, by up to about half where that atom is much the lighter. Reactants and products are each at their lowest found, and apart, from runs that aren't among those timed here. Atoms count as bonded within 1.22 times the sum of their covalent radii plus 0.1 Å, and hollows of different stacking aren't told apart.", "search": "The learned potential PET-MAD began 18 scans and 40 guesses with the bonds half made, and refined the lowest, which it also tried at 24 other places. Another learned potential climbed from 32 copies of the lowest tops. DFT tried 2 of the lowest paths, and a lower one may exist. Moves between sites and conformers are taken to be faster than the step. One calculator jumped between all these structures, which is the likely cause of any warning on its trajectory's energy.", "known_errors": ["Against 15 barriers of small molecules on Ru, Rh, Ir and NiAl, derived from measurements (three are those of functionals that match molecular beams, one of them RPBE), the mean absolute error was 0.41 eV (46% of the mean size) in rev-vdW-DF2, 0.50 (55%) in r²SCAN+rVV10, 0.35 (39%) in optB88-vdW and 0.16 (18%) in RPBE. On average rev-vdW-DF2 put the 7 from the gas 0.56 eV (77%) too low, the 5 splittings on the surface 0.29 eV (31%) too low and the 3 recombinations 0.28 eV (22%) too high. In rev-vdW-DF2, 29 differences between them of over 0.2 eV (0.87 on average) were 58% off, and 86% had the right sign. So rev-vdW-DF2 missed our pass mark (0.2 eV and 25%, with differences under 50% off and 85% right in sign). RPBE met it. Trends between faces are barely tested. No measured case had a halogen, a precursor or a large ligand, or was on Mo or a silicide.", "A random 162 steps were searched again on PET-MAD alone, about three times as hard and from another seed. In rev-vdW-DF2 its top was over 0.1 eV lower (about 14% of a typical barrier) in 24, and that much higher in 11. Only 10 of the lower ones were converged saddles that lead to the products, and those were at most 0.5 eV lower.", "As a test of the program alone, VASP made r²SCAN+rVV10 single points on the same structures for 1099 steps of smaller fragments without spin. Its barriers differed from our DFT code's by a mean 0.004 eV (0.6% of their mean size), and by at most 0.03."], "outcome": "The top is a saddle that was converged on DFT's forces, with a negative curvature along its mode. DFT relaxations from its two sides gave the structures before and after it. Those could stop at 0.05 eV/Å, so either may be a shelf and no true minimum.", "top_above_the_reactants_eV": {"rev-vdW-DF2": 1.02, "r²SCAN+rVV10": 1.05, "optB88-vdW": 1.08, "RPBE": 1.15, "range": "0.13 eV, 12% of their mean size (0.06 eV without RPBE)"}, "reaction_energy_eV": {"rev-vdW-DF2": 0.43, "r²SCAN+rVV10": 0.38, "optB88-vdW": 0.43, "RPBE": 0.53, "range": "0.15 eV, 34% of their mean size (0.05 eV without RPBE)", "signs": "agree"}, "rates": {"about": "By transition-state theory, at kT/h over the highest in free energy of the top and the two sides, with no tunnelling, diffusion or count of equivalent paths. Where two fragments meet, a constant is per site, and is to be multiplied by both coverages. The adsorbate's atoms vibrate harmonically on a rigid slab, with imaginary modes and those under 50 cm⁻¹ raised to that, which understates the entropy of what is loosely bound.", "°C": [200, 300, 400], "forward": {"rev-vdW-DF2_zero_point_change_to_the_top_eV": -0.08, "rev-vdW-DF2_prefactor_over_the_top_at_300_°C_per_s": "4.6e+12", "log10_rate_constant_per_s": {"rev-vdW-DF2": [2.6, 4.4, 5.7], "r²SCAN+rVV10": [2.2, 4.1, 5.4], "optB88-vdW": [1.9, 3.8, 5.2], "RPBE": [1.2, 3.3, 4.7], "range": [1.4, 1.1, 1.0], "range_without_RPBE": [0.7, 0.6, 0.5]}}, "backward": {"rev-vdW-DF2_zero_point_change_to_the_top_eV": -0.01, "rev-vdW-DF2_prefactor_over_the_top_at_300_°C_per_s": "3.1e+12", "log10_rate_constant_per_s": {"rev-vdW-DF2": [6.4, 7.4, 8.2], "r²SCAN+rVV10": [5.4, 6.6, 7.5], "optB88-vdW": [5.8, 6.9, 7.8], "RPBE": [6.1, 7.2, 8.0], "range": [1.0, 0.8, 0.7], "range_without_RPBE": [1.0, 0.8, 0.7]}}}, "in_rev-vdW-DF2": {"apart": {"CHNC*": "C to 2 Ir; C to 1 Si", "CH*": "C to 2 Ir and 1 Si", "CN*": "C to 1 Ir; N to 1 Si"}, "along_the_path": {"before": {"eV_against_the_top_on_the_structures_mesh": -0.72, "parting_N2–C3_Å": 1.48, "bonded": "C to 2 Ir and 1 Si; N to 1 Si; C to 2 Ir"}, "top": {"eV_against_the_top_on_the_structures_mesh": 0.0, "parting_N2–C3_Å": 2.17, "bonded": "C to 2 Ir and 1 Si; N to 1 Si; C to 2 Ir"}, "after": {"eV_against_the_top_on_the_structures_mesh": -0.16, "parting_N2–C3_Å": 2.77, "bonded": "C to 2 Ir and 1 Si; N to 1 Si; C to 2 Ir"}}, "at_the_top": {"bonds_to_the_slab_Å": {"C1–Ir(s)": [2.05, 2.05], "C1–Si(s)": [2.32], "N2–Si(s)": [1.87], "C3–Ir(s)": [1.96, 1.97]}, "own_bonds_Å": {"C1–N2": 1.28, "C3–H4": 1.09}, "bader_charge_e": -1.11, "bader_charges_e": {"C1": 0.38, "N2": -1.39, "C3": -0.22, "H4": 0.12}, "work_function_eV": {"clean": 4.95, "with_it": 4.9}, "d_band_centre_of_the_bonded_atoms_when_clean_eV": -2.11, "largest_move_of_a_slab_atom_Å": 0.43, "wavenumbers_cm-1": "314i 259 400 456 486 496 561 634 722 824 1430 3074", "structure_Å": "C1 0.00 0.00 0.72; N2 -0.96 -0.45 1.43; C3 -1.19 -2.55 0.94; H4 -1.30 -2.75 2.00; Ir(s) -0.30 1.20 -0.92; Ir(s) 1.66 -0.65 -0.28; Si(s) -2.25 0.06 0.18; Ir(s) 0.08 -3.22 -0.41; Ir(s) -2.49 -2.32 -0.52"}}, "run_times": ["a search for a fragment's poses with the learned potential PET-MAD (100 atoms): 427 s on 16 vCPUs (AMD EPYC).", "a search for a step's saddles with the learned potential PET-MAD (100 atoms): 792 s on 16 vCPUs (AMD EPYC).", "rev-vdW-DF2 search for a saddle and its ends in our DFT code, with the learned potential PET-MAD choosing the steps (100 atoms): 624 s on 16 vCPUs (AMD EPYC).", "rev-vdW-DF2 relaxation of a slab in our DFT code (96 atoms): 55 s on 16 vCPUs (AMD EPYC).", "rev-vdW-DF2 single point on a slab in our DFT code, with a search for lower electronic states, 3 runs (96 to 100 atoms): 29 to 398 s each on 16 vCPUs (AMD EPYC).", "r²SCAN+rVV10 single point on a slab in our DFT code, with a search for lower electronic states, 2 runs (96 to 100 atoms): 116 to 147 s each on 16 vCPUs (AMD EPYC).", "optB88-vdW single point on a slab in our DFT code, with a search for lower electronic states, 2 runs (96 to 100 atoms): 31 to 87 s each on 16 vCPUs (AMD EPYC, Intel Xeon).", "RPBE single point on a slab in our DFT code, with a search for lower electronic states, 2 runs (96 to 100 atoms): 21 to 32 s each on 16 vCPUs (AMD EPYC).", "searches for saddles and their ends with a learned potential, and not DFT (100 atoms): 6 s on one shared H100.", "rev-vdW-DF2 force constants of an adsorbate by finite differences in our DFT code (100 atoms): 1,130 s on 16 vCPUs (Intel Xeon)."]}